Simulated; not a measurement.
{"formula": "NaEuCu2F8", "space_group": "I422", "property": "band gap", "method": {"name": "HSE06, without phonons or spin–orbit coupling", "program": "dft", "known_error": "In our tests on 44 magnetic insulators of 3d metals, HSE06 missed the measured gap, mostly an edge of absorption, by 0.7 eV on average, and was usually too wide."}, "notes": ["The least direct gap is taken within one spin.", "Excitations within a partly filled d shell can absorb light far below this gap.", "HSE06 with spin–orbit coupling isn't set up here for magnets.", "Spin–orbit coupling, which is left out, splits a partly filled f shell, and may change this gap markedly.", "Coordinates of k are in the reciprocal axes of the conventional cell.", "The remaining notes are on the crystal's structure and ground state.", "r²SCAN puts Eu's filled 4f levels too high, which narrows the gap of a compound of divalent Eu or closes it, and its volume can be 5% too small. It also binds trivalent Eu too weakly, by about 0.6 eV for each Eu atom beyond its usual error, in our test against measurement.", "r²SCAN can choose the wrong magnetic order, or give one to a crystal that really has none."], "caution": "The crystal's structure or ground state is in some doubt; see the notes after the results.", "values": {"band_gap_eV": 4.1, "gap_type": "indirect", "valence_top_at": "zone-boundary point k = (0.5, 0.5, 0)", "conduction_bottom_at": "zone-boundary point k = (0, 0, 1)", "least_direct_gap_eV": 4.13, "least_direct_gap_at": "zone-boundary point k = (0.5, 0.5, 0)", "band_gap_with_spin_orbit_eV": null}, "structure": {"cell": {"a": 5.397, "c": 10.355}, "sites": [["Na", "2a", 0, 0, 0], ["Eu", "2b", 0, 0, 0.5], ["Cu", "4d", 0, 0.5, 0.25], ["F", "16k", 0.1728, 0.3157, 0.6236]], "relaxed_in": "r²SCAN", "starting_structure": "a calculated one from the Materials Project"}, "ground_state": {"method": "r²SCAN", "program": "dft", "energy_above_hull_meV_per_atom": 0, "band_gap_eV": 0.61, "magnetic_order": "ferromagnetic"}, "notes_on_the_results": {"notes": ["Both edges belong to the majority spin.", "The remaining notes are on the crystal's structure and ground state.", "Its Eu has a moment of about 6 μB, which marks it as trivalent, or nearly so. The real trivalent ion has no moment in its ground state, since its orbital moment, which is left out here, cancels its spin. r²SCAN also puts its one empty majority-spin 4f level at or just above the Fermi level, which closes any real gap or makes it far too narrow."]}, "run_times": {"this_property": ["HSE06 single point with band energies (12 atoms, 75 k-points, bands at 7 k-points, spin-polarised): 29 s on 16 vCPUs (AMD EPYC)."]}}